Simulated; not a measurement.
{"formula": "Li3As11", "space_group": "Cm", "property": "refractive index and optical absorption", "method": {"name": "r²SCAN by independent particles, moved to HSE06's gap, without excitons, local fields, phonons or spin–orbit coupling", "program": "dft", "known_error": "In our tests on 54 crystals with direct gaps over 1.2 eV, it missed the refractive index measured below the gap by 3% on average, while Abbe numbers were about a quarter too high, and absorption near the edge was often only half the measured."}, "notes": ["The onsets share the error of HSE06's gap. In our tests on 150 semiconductors to which it gave 1 to 4 eV, HSE06 missed the measured gap by 0.3 eV on average, and was up to about 1 eV too narrow in ionic ones.", "Coordinates of k are in the reciprocal axes of the conventional cell."], "caution": "Some of these results are doubtful; see the notes after them.", "values": {"refractive_index_at_long_wavelengths": 2.95, "electronic_permittivity": 8.71, "refractive_index_at_589_nm": 3.51, "refractive_index_at_589_nm_by_polarisation": {"at 7° from a": 3.43, "nearly perpendicular to the ab plane": 3.55, "along b": 3.57}, "birefringence_at_long_wavelengths": 0.035, "birefringence_at_589_nm": 0.142, "abbe_number": null, "onset_of_direct_absorption_at_1_per_μm_eV": 1.89, "onset_above_band_gap_eV": 0.72, "onset_of_direct_absorption_at_10_per_μm_eV": 2.49, "direct_absorption_at_589_nm_per_μm": 3.4, "efficiency_of_an_ideal_solar_cell_0.5_μm_thick_by_direct_absorption_percent": 13.9}, "structure": {"cell": {"a": 14.117, "b": 8.003, "c": 7.106, "beta": 119.79}, "sites": [["Li", "2a", 0, 0, 0], ["Li", "2a", 0.2987, 0, 0.7739], ["Li", "2a", 0.6034, 0, 0.3706], ["As", "2a", 0.1047, 0, 0.4206], ["As", "2a", 0.5086, 0, 0.9373], ["As", "2a", 0.786, 0, 0.771], ["As", "4b", 0.0132, 0.2386, 0.4627], ["As", "4b", 0.0692, 0.2446, 0.8516], ["As", "4b", 0.2622, 0.2648, 0.9548], ["As", "4b", 0.3238, 0.3452, 0.3295]], "relaxed_in": "r²SCAN", "starting_structure": "a guess, made by putting other elements into another crystal's structure, and relaxing or resizing it with learned potentials"}, "ground_state": {"method": "r²SCAN", "program": "dft", "energy_above_hull_meV_per_atom": 0, "magnetic_order": "none"}, "notes_on_the_results": {"notes": ["Every transition is moved up by 0.39 eV, which makes the least direct gap 1.62 eV, as in HSE06. The band gap in HSE06 is 1.18 eV, and without phonons nothing is absorbed between the two.", "The transition across r²SCAN's least direct gap, at the zone-boundary point k = (0, 0, 0.5), is weak: its Kane energy 2|p|²/m is 0.04 eV, as a mean over polarisations. The first transition at that point whose mean Kane energy is 1 eV or more lies 0.80 eV higher.", "Some polarisation reaches 1 per μm at 1.84 eV, and at 1.98 eV all of them do, a spread of 0.14 eV. The first polarisation lies along b and the last at 11° from a, 90° apart.", "Up to 9 eV, the mean ε₂, smoothed by 0.1 eV, has a peak of 12 at 4.5 eV.", "Light of 589 nm lies above the direct gap, so the index there is the real part of a complex one, which we haven't tested and which can change fast with the wavelength. The mean index rises by 0.3783 from 656 to 486 nm, for an Abbe number of 6.7, which doesn't count, since the crystal absorbs at or near those wavelengths.", "Sunlight (AM1.5G) offers 41.1 mA/cm² above the band gap of 1.18 eV, of which a film 500 nm thick on a mirror, with no reflection at its front, absorbs 17.6 by direct transitions. With only the radiative loss of a perfect absorber with that gap, a film's efficiency would be 13.9%. With so indirect a gap a real film also absorbs with a phonon's help, as silicon does, and could be far more efficient.", "The remaining notes are on the crystal's structure and ground state.", "At its size, the gap in r²SCAN is typically 20 to 40% too narrow, by our tests, and can be under half the real one."]}, "run_times": {"this_property": ["HSE06 single point (14 atoms, 48 k-points): 20 s on 16 vCPUs (AMD EPYC).", "r²SCAN single point with independent-particle optics (14 atoms, 120 k-points, 60-point k-mesh for the optics, 151 bands, k·p interpolation between the k-points): 49 s on 16 vCPUs (Intel Xeon).", "r²SCAN single point with independent-particle optics (14 atoms, 120 k-points, 1 k-point for the optics, 22 empty bands): 29 s on 16 vCPUs (Intel Xeon).", "Together these used 26 vCPU-minutes."]}}